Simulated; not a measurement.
{"formula": "C4H10N12O8", "space_group": "C2/c", "property": "Bader charges", "method": {"name": "r²SCAN+rVV10, with Bader's analysis of the density", "program": "our DFT code", "known_error": "In our tests on over 100 crystals, our DFT code's and VASP's mean charges of an element differed by 0.01 e in the median, and by about 0.3 e at most, in perchlorates, where our DFT code's match a calculation with all the electrons."}, "notes": ["Sites are numbered by element in the order of the structure's list, and are given only where an element's atoms differ by 0.05 e or more.", "A Bader charge is not an oxidation state: in a salt it's usually smaller, and in an alloy it also counts how the atoms share the space.", "Our own script averages the atoms' charges, and gives any maximum of the density on a bond between two like atoms of a non-metal or metalloid to those atoms.", "The remaining notes are on the crystal's structure and ground state.", "In a crystal of molecules, the gap in r²SCAN+rVV10 was typically 35 to 45% narrower than by G₀W₀ in our tests."], "values": {"mean_charges_e": {"C": 1.01, "H": 0.42, "O": -0.74, "N": -0.2}, "charges_of_unlike_sites_e": {"C1": 0.38, "C2": 1.64, "H1": 0.1, "H2": 0.12, "H3": 0.6, "H4": 0.64, "H5": 0.64, "O1": -0.63, "O2": -0.51, "O3": -0.56, "O4": -1.26, "N1": -0.29, "N2": -0.02, "N3": -0.66, "N4": -0.01, "N5": 0.66, "N6": -0.84}, "mean_basin_volumes_Å3": {"C": 6.4, "H": 3.3, "O": 16.2, "N": 10.9}}, "structure": {"cell": {"a": 26.484, "b": 4.566, "c": 10.844, "beta": 92.21}, "sites": [["C", "8f", 0.003, 0.1865, 0.3189], ["C", "8f", 0.1086, 0.3358, 0.1012], ["H", "8f", 0.0136, 0.0111, 0.6434], ["H", "8f", 0.0422, 0.2017, 0.3526], ["H", "8f", 0.1877, 0.4476, 0.1435], ["H", "8f", 0.2277, 0.0239, 0.8821], ["H", "8f", 0.2489, 0.1668, 0.2728], ["O", "8f", 0.02, 0.4444, 0.1258], ["O", "8f", 0.1341, 0.2024, 0.4007], ["O", "8f", 0.1845, 0.0986, 0.0006], ["O", "8f", 0.2472, 0.48, 0.1822], ["N", "8f", 0.0695, 0.4696, 0.1564], ["N", "8f", 0.0858, 0.3201, 0.7352], ["N", "8f", 0.0999, 0.1206, 0.0206], ["N", "8f", 0.1338, 0.3185, 0.733], ["N", "8f", 0.1412, 0.0036, 0.9725], ["N", "8f", 0.1487, 0.4752, 0.153]], "relaxed_in": "r²SCAN+rVV10", "starting_structure": "a measured one from the Crystallography Open Database"}, "ground_state": {"method": "r²SCAN+rVV10", "program": "our DFT code", "energy_above_hull_meV_per_atom": 565, "magnetic_order": "none"}, "notes_on_the_results": {"notes": ["The basins leave out 3% of the cell, where the density is under 0.001 electrons per bohr³.", "The remaining notes are on the crystal's structure and ground state.", "Its volume ends 6% smaller and its cell's b ends 6% shorter than in the measured structure from which it began. The calculation leaves out thermal and zero-point expansion."]}, "run_times": {"this_property": ["Our DFT code, r²SCAN+rVV10 single point with Bader charges (68 atoms, 80 k-points): 54 s on 16 vCPUs (Intel Xeon)."]}}